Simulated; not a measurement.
{"formula": "ZrCu2Zn3", "space_group": "P6/mmm", "property": "electric field gradients and quadrupole couplings", "method": {"name": "r²SCAN", "program": "dft", "known_error": "In our tests on 74 crystals, 83 quadrupole couplings of various elements lay typically 10% from the measured ones, and within 25% four times in five, though small ones can be far off."}, "notes": ["The gradients are for atoms at rest. Vzz is the tensor's principal value of largest size. A coupling is the size of eQVzz/h, for the isotope's tabulated quadrupole moment Q (Stone, IAEA, INDC(NDS)-0833, 2021)."], "caution": "Some of these results are doubtful; see the notes after them.", "values": {"sites": {"Zr": {"Vzz_1e21_V_per_m2": 3.99, "asymmetry": 0.0, "isotope": "91Zr", "quadrupole_coupling_size_MHz": 17.0, "highest_NQR_line_MHz": 5.09}, "Cu": {"Vzz_1e21_V_per_m2": -3.02, "asymmetry": 0.0, "Vzz_axis": "along c", "isotope": "63Cu", "quadrupole_coupling_size_MHz": 16.1, "highest_NQR_line_MHz": 8.03}, "Zn": {"Vzz_1e21_V_per_m2": -2.55, "asymmetry": 0.95, "isotope": "67Zn", "quadrupole_coupling_size_MHz": 7.53, "highest_NQR_line_MHz": 2.01}}}, "structure": {"cell": {"a": 4.949, "c": 4.101}, "sites": [["Zr", "1a", 0, 0, 0], ["Cu", "2c", "1/3", "2/3", 0], ["Zn", "3g", 0.5, 0, 0.5]], "relaxed_in": "r²SCAN", "starting_structure": "a calculated one from the Alexandria database"}, "ground_state": {"method": "r²SCAN", "program": "dft", "energy_above_hull_meV_per_atom": 2, "magnetic_order": "none"}, "notes_on_the_results": {"notes": ["By Löwdin's projections, Cu's d orbitals hold 9.74 electrons, and dxy + dx²−y² − (dxz + dyz)/2 − dz² is −0.04, with z along the axis of Vzz. These counts move charge from anions to cations, so they compare only between sites with like neighbours, and to about 0.03 electron. A positive imbalance makes Vzz more positive, but uneven p orbitals, which aren't counted, often outweigh it.", "At Zr and Zn, a coarser mesh of k-points may change the gradient by up to a quarter, or by 0.04 × 10²¹ V/m² where it is small.", "Where the asymmetry is near 1, Vzz's sign and axis say little."]}, "run_times": {"this_property": ["r²SCAN single point with electric field gradients, 2 runs (6 atoms): 18 s (2,704 k-points) and 31 s (5,780 k-points) on 4 vCPUs (AMD EPYC).", "r²SCAN single point (6 atoms, 1,200 k-points): 14 s on 4 vCPUs (AMD EPYC).", "Together these used 4.2 vCPU-minutes."]}}